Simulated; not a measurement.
{"formula": "CsZn2AsH2", "space_group": "Cmcm", "property": "effective masses", "method": {"name": "r²SCAN without spin–orbit coupling or phonons, as the bare bands' conductivity masses, averaged over each edge's carriers at 300 K", "program": "The DFT code and BoltzTraP2 26.3.1", "known_error": "In our tests against HSE06 with spin–orbit coupling, r²SCAN's mean masses were 8% off for the electrons of 12 semiconductors and 13% off for the holes of nine, which were mostly too light."}, "notes": ["A carrier's mass is the harmonic mean over directions.", "The distance to the next band is the least at one k-point, among the states within 0.1 eV of the edge.", "Coordinates of k are in the reciprocal axes of the conventional cell.", "The remaining notes are on the crystal's structure and ground state.", "The gap in r²SCAN is typically 20 to 30% too narrow, by our tests."], "values": {"electron_mass_mₑ": 0.55, "electron_masses_by_direction_mₑ": {"along c": 0.2, "along a": 2.2, "along b": 17}, "electron_density_of_states_mass_mₑ": 2.0, "effective_density_of_conduction_states_at_300_K_per_cm3": 6.9e+19, "conduction_bottom_at": "near k = (0.5, 0, 0)", "distance_to_the_next_conduction_band_eV": 0.58, "hole_mass_mₑ": 1.3, "hole_masses_by_direction_mₑ": {"along a": 0.56, "along c": 2.0, "along b": 27}, "hole_density_of_states_mass_mₑ": 2.3, "effective_density_of_valence_states_at_300_K_per_cm3": 8.5e+19, "valence_top_at": "Γ", "distance_to_the_next_valence_band_eV": 0.23}, "structure": {"cell": {"a": 7.897, "b": 13.571, "c": 5.034}, "sites": [["Cs", "4c", 0, 0.1804, 0.25], ["Zn", "8e", 0.3317, 0, 0], ["As", "4c", 0, 0.6284, 0.25], ["H", "8g", 0.2013, 0.9517, 0.25]], "relaxed_in": "r²SCAN", "starting_structure": "a calculated one from the Alexandria database"}, "ground_state": {"method": "r²SCAN", "program": "dft", "energy_above_hull_meV_per_atom": 19, "magnetic_order": "none"}, "notes_on_the_results": {"notes": ["The remaining notes are on the crystal's structure and ground state.", "The crystal's relaxation began in space group P2_1/m with 12 atoms in the primitive cell, and ended within 0.03 Å of the higher symmetry of space group Cmcm."]}, "run_times": {"this_property": ["r²SCAN single point with band energies, 6 runs (12 atoms, 45 k-points): from 7 s (bands at 64 k-points) to 28 s (bands at 320 k-points) on 16 vCPUs, summing to 69 s.", "r²SCAN single point with band energies (12 atoms, 45 k-points, bands at 1 k-point): 4 s on 4 vCPUs (AMD EPYC).", "BoltzTraP2, band interpolation and Boltzmann transport (12 atoms, 4 bands, 774 irreducible k-points): 25 s on 4 vCPUs (Intel Xeon).", "Together these used 20 vCPU-minutes."]}}